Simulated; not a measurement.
{"formula": "Zr5PtZn4", "space_group": "P4/mmm", "property": "relaxed structure and formation energy", "method": {"name": "r²SCAN", "program": "dft", "known_error": "On alloys and other crystals with few anions or none in our tests, it missed measured formation enthalpies by 0.05 eV per atom and volumes by 1.5% on average. Its competing phases and elements may have used any of our builds. Put on one zero, their energies agreed within 0.13 meV per atom in nine of ten, but about one magnetic run in fifty ended in another state."}, "notes": ["A learned potential took the relaxation's first steps, and DFT finished it. No distortion of lower symmetry was looked for, except any that an order of spins or orbitals brings, so the crystal may be unstable against one.", "The values with spin–orbit coupling rest on a further run, with no atom moved. All the others leave it out.", "The hull is built from a list of measured and predicted phases of these elements, in the same method. Most of those were relaxed by a learned potential and then loosely by DFT, which in a few left the potential's cell as it was.", "In our tests the cohesive energies of 22 transition metals missed by 0.4 eV per atom on average, and a compound carries its elements' errors in proportion.", "The states at the Fermi level are averaged over about 0.1 eV.", "A label such as Zr1 counts that element's sites, in the structure's order.", "The formation energy is relative to ω-Zr (lower in r²SCAN than its usual form), fcc Pt and hcp Zn.", "Our list of phases has no other structure of this formula, so none was compared."], "structure": {"cell": {"a": 3.351, "c": 16.397}, "sites": [["Zr", "1a", 0, 0, 0], ["Zr", "2g", 0, 0, 0.2003], ["Zr", "2g", 0, 0, 0.4008], ["Pt", "1d", 0.5, 0.5, 0.5], ["Zn", "2h", 0.5, 0.5, 0.0999], ["Zn", "2h", 0.5, 0.5, 0.2988]], "relaxed_in": "r²SCAN", "before_relaxation": {"source": "a calculated one from the Alexandria database", "space_group": "P4/mmm", "cell": {"a": 3.362, "c": 16.56}, "sites": [["Zr", "1a", 0, 0, 0], ["Zr", "2g", 0, 0, 0.2001], ["Zr", "2g", 0, 0, 0.4005], ["Pt", "1d", 0.5, 0.5, 0.5], ["Zn", "2h", 0.5, 0.5, 0.0998], ["Zn", "2h", 0.5, 0.5, 0.2988]]}}, "values": {"formation_energy_eV_per_atom": -0.45, "energy_above_hull_meV_per_atom": 49, "cohesive_energy_eV_per_atom": 4.45, "band_gap_eV": 0.0, "states_at_fermi_level_per_eV_per_atom": 0.59, "unenhanced_sommerfeld_coefficient_mJ_per_K2_per_mol_of_atoms": 1.4, "density_g_per_cm3": 8.23, "volume_Å3_per_atom": 18.41, "magnetic_order": "none", "formation_energy_with_spin_orbit_eV_per_atom": -0.448, "band_gap_with_spin_orbit_eV": 0.0, "states_at_fermi_level_with_spin_orbit_per_eV_per_atom": 0.59, "dimensions_of_bonding": 3, "is_polar": false, "nearest_neighbours_Å": {"Zr–Pt": 2.87, "Zr–Zn": 2.87}, "neighbours": {"Zr1": "8 Zn at 2.88 Å and 6 Zr (2 at 3.28 and 4 at 3.35 Å)", "Zr2": "8 Zn (4 at 2.87 and 4 at 2.88 Å) and 6 Zr (1 at 3.28, 1 at 3.29 and 4 at 3.35 Å)", "Zr3": "4 Pt at 2.87 Å, 4 Zn at 2.90 Å and 6 Zr (1 at 3.25, 1 at 3.29 and 4 at 3.35 Å)", "Pt": "8 Zr at 2.87 Å, 2 Zn at 3.30 Å and 4 Pt at 3.35 Å", "Zn1": "8 Zr at 2.88 Å and 6 Zn (1 at 3.26, 1 at 3.28 and 4 at 3.35 Å)", "Zn2": "8 Zr (4 at 2.87 and 4 at 2.90 Å), 5 Zn (1 at 3.26 and 4 at 3.35 Å) and 1 Pt at 3.30 Å"}, "lowest_mixture_of_other_formulas": [{"formula": "ZrZn", "space_group": "Pm-3m", "share_of_atoms": 0.8, "formation_energy_eV_per_atom": -0.322, "structure_is_from": "the Materials Project"}, {"formula": "ZrPt", "space_group": "Cmcm", "share_of_atoms": 0.2, "formation_energy_eV_per_atom": -1.207, "structure_is_from": "the Materials Project"}], "energy_above_that_mixture_meV_per_atom": 49}, "notes_on_the_results": {"notes": ["No lower state came from starting with parallel or opposed spins."]}, "run_times": {"relaxation_and_ground_state": ["The learned potential PET-MAD, first guess at the structure, which DFT may not use (10 atoms): 12 s on 4 vCPUs (AMD EPYC).", "r²SCAN single point, 7 runs (10 atoms): from 8 s (256 k-points, light settings) to 26 s (256 k-points, spin-polarised, light settings) on 4 vCPUs (AMD EPYC), summing to 2.0 min.", "r²SCAN single point, 4 runs (20 atoms, 128 k-points, spin-polarised, light settings): 11 to 20 s each on 16 vCPUs (AMD EPYC), summing to 62 s.", "r²SCAN relaxation, 2 runs (10 atoms): 12 s (484 k-points, 4 steps) and 13 s (256 k-points, 7 steps) on 16 vCPUs (AMD EPYC).", "r²SCAN single point with band energies (10 atoms, 288 k-points, bands at 141 k-points): 10 s on 16 vCPUs (AMD EPYC).", "r²SCAN single point with density of states (10 atoms, 98 k-points, 784-point k-mesh for the density of states): 18 s on 4 vCPUs (AMD EPYC).", "r²SCAN+SOC single point with density of states (10 atoms, 98 k-points, 784-point k-mesh for the density of states): 20 s on 16 vCPUs (AMD EPYC).", "Together these used 41 vCPU-minutes."]}}